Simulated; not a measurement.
{"material": "amorphous Sc₀.₇Zn₀.₃O₁.₃₅ on monolayer WS₂", "family": "amorphous insulators on monolayer channels", "design": {"channel": "WS2", "host": "Sc", "guest": "Zn", "share": 0.3, "nitrogen": 0}, "what": "band alignment of amorphous Sc₀.₇Zn₀.₃O₁.₃₅ and monolayer WS₂, as the mean of 15 stacks", "method": "A stack is periodic, with one perfect trigonal prismatic sheet of 12 formula units between the two faces of a film of the insulator. The film was melted and quenched alone by the learned potential PET-MAD, with every mass set to 25 u, and four hydrogens on each face, which extra anions balance (two H₂O in an oxide). Restraints kept it within 21 Å, the anions apart, and each hydrogen on an anion near its face. That potential, with D3's dispersion, laid the sheet on the film and set the stack's height. Then r²SCAN+rVV10 relaxed its atoms for up to about eight steps at Γ, and r²SCAN at one other k-point lined up the sheet and the film's middle by the potentials at their atoms. The insulator's edges are medians over 6 cells of the glass alone, which PET-MAD quenched and r²SCAN relaxed. They are from PBE0 with 1/ε∞ of exact exchange, in one snapshot of PET-MAD's zero-point and 300 K vibrations. The sheet is cut from the 2H crystal, as r²SCAN+rVV10 relaxes that. Its edges are the free sheet's in HSE06, each moved as spin–orbit coupling moves r²SCAN's. The code is our DFT code, but for the crystal, the spin–orbit shifts and the glass's ε∞, which are VASP's. VASP is version 6.6.1, in our patched build r9 for the channel, and our patched build r10 for the permittivity. Stacks and cells of the glass are tested by their structures, with limits of our own, and those that fail are left out of the means. A stack fails if its film flew apart in the melt, if its film is polarised, if it holds a molecule of N₂, or if it partly crystallised. A cell of the glass fails for either of the last two reasons, and also counts as partly crystallised if neighbouring cations' bond-order vectors q₆ overlap by over 0.5 on average. One with a bond between two anions is also run in r²SCAN on 2×2×2 k-points, and fails unless it has a gap of at least 0.5 eV there. Any that fail several tests are counted under only one. The method's own check against measurements was made without these tests. A film counts as polarised if its ions' formal charges, such as −2 for O, add up to a dipole of over 15 e Å, or if its potential varies by over 1 eV with depth. That potential is r²SCAN's at the atoms, less the bulk glass's, averaged over each of six layers 3 Å deep, and without the part that the two surfaces share in the median of this design's films. PET-MAD gives forces in two ways, as the gradient of its energy and by a quicker direct prediction, which needn't agree with it. The glass alone was quenched with the gradient. The stacks, and the glasses in the method's own check against measurements, were quenched with the direct forces. The optical permittivity is from r²SCAN in VASP.", "check_against_measurements": {"summary": "This method failed its check, against 20 barriers for holes by photoemission on MoS₂ and WS₂ of one or more layers. A change of insulator was 1.31 eV off (root mean square), where 0.5 was allowed and predicting no change gives 1.28. The values were 1.0 eV off, and the worst, one each of TiO₂ and ZnO, 2.5 eV. Three changes of channel on silica were 0.95 eV off, against 0.57. Six conduction edges by internal photoemission were from 0.4 eV too low to 1.4 eV too high. These figures are from before hydrogen was tethered to the anions in the melt. The channel's gap, which the barrier for electrons subtracts, is unchecked, as are the density, the permittivity and the bonds.", "properties": {}}, "caveats": ["A stack has a gap if r²SCAN gives it over 0.3 eV at its one k-point. The others are averaged in, and the mean is unsound if they are the majority.", "By our own rule, a cell is partly crystallised if its cations' strongest Bragg peak is over half a perfect crystal's. Glassy ones have 0.15 to 0.4 of it, and some lie between.", "The hybrid's gaps of these glasses can miss those of real films by about 2 eV either way. Silica's is 9.9 eV against a measured 8.9 (Afanas'ev and Stesmans, 2000).", "The quick quench leaves defects in some films, such as molecules of water, or silicon with under four anions."], "caution": "Some of these results are doubtful; see the notes after them.", "percent_of_stacks_with_a_gap": 100.0, "channel_gap_ev": 2.09, "values": {"electron_barrier_ev": 2.063, "hole_barrier_ev": 1.032, "insulator_gap_ev": 5.185, "density_g_cm3": 4.191, "optical_permittivity": 4.158}, "standard_errors_of_sampling": {"electron_barrier_ev": 0.074, "hole_barrier_ev": 0.083, "insulator_gap_ev": 0.036, "density_g_cm3": 0.047, "optical_permittivity": 0.046}, "standard_deviation_between_stacks_ev": 0.268, "with_the_glass_edges_from": {"r2scan": {"electron_barrier_ev": 1.491, "hole_barrier_ev": 0.116}, "hse06": {"electron_barrier_ev": 1.865, "hole_barrier_ev": 0.865}, "dielectric_dependent_pbe0_at_rest": {"electron_barrier_ev": 2.168, "hole_barrier_ev": 1.188}}, "tests_of_the_structures": {"stacks": {"calculated": 16, "passed": 15, "partly_crystallised": 1}, "cells_of_the_glass": {"calculated": 6, "passed": 6}}, "estimate_for_four_sheets": {"how": "No such stack was calculated. Four free sheets' edges are placed by the potentials at their outermost sheet's atoms, in the monolayer's line-up. They are from a 6×6 k-mesh, which can widen the gap by about 0.1 eV.", "electron_barrier_ev": 2.098, "hole_barrier_ev": 1.413, "channel_gap_ev": 1.674}, "definitions": "The barrier for holes is the channel's valence edge less the insulator's, and that for electrons is the insulator's conduction edge less the channel's. By our own rule, the glass's valence edge passes over one filled level for every 20 anions, which in oxides usually puts it 0.2 to 0.7 eV under the highest, and with nitrogen can put it further. Its conduction edge passes over up to as many empty levels that are spread over fewer than ten atoms.", "notes_on_the_results": {"caveats": ["The barriers rest on the dipoles of the film's faces, which the potential and the assumed amount of hydrogen set, and the standard errors leave that out. The potential feels no long-range field, and nothing keeps a film unpolarised. So a stack's barriers are for the film's middle, between faces whose own can differ by up to 1 eV in the stacks that count. An insulator that is grown on a sheet may meet it quite differently, and its screening of the sheet's gap isn't included."]}, "run_times": ["r²SCAN and HSE06 on the channel in our DFT code, 2 runs (3 to 12 atoms): 22 to 28 s each on 16 vCPUs (AMD EPYC, Intel Xeon).", "melt and quench of the film with PET-MAD, 16 runs (139 atoms): 829 to 2,137 s each on 4 vCPUs (AMD EPYC, Intel Xeon).", "relaxation of the sheet on the film with PET-MAD and D3, 16 runs (175 atoms): 298 to 746 s each on 4 vCPUs (AMD EPYC, Intel Xeon).", "r²SCAN+rVV10 relaxation of the stack in our DFT code, 16 runs (175 atoms): 51 to 235 s each on 16 vCPUs (AMD EPYC, Intel Xeon).", "melt, quench and vibrations of the glass with PET-MAD, on its energy's gradient, 6 runs (115 atoms): 3,358 to 3,788 s each on 4 vCPUs (AMD EPYC).", "r²SCAN relaxation of the glass in our DFT code, 6 runs (115 atoms): 140 to 652 s each on 16 vCPUs (AMD EPYC, Intel Xeon).", "levels of the glass in our DFT code, once with HSE06 and twice with dielectric-dependent PBE0, 6 runs (115 atoms): 380 to 1,205 s each on 16 vCPUs (AMD EPYC, Intel Xeon)."]}